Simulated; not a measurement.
{"material": "amorphous Ta₆₇Hf₂₇Zr₆ oxide", "family": "optical oxide films and glasses", "design": {"base": "Ta", "second": "Zr", "second_percent": 6, "third": "Hf", "third_percent": 27, "fourth": null, "fourth_percent": 0}, "nominal_atomic_percent": {"Hf": 8.1, "O": 70.01, "Ta": 20.09, "Zr": 1.8}, "method": "One cell of this glass, which learned potentials quenched from the melt and DFT then relaxed. One cell's values scatter about the glass's. Springs kept the hot anions from pairing. So fast a quench leaves more disorder than a real glass has, and the composition may really crystallise or unmix. VASP then calculated the cells in r²SCAN+rVV10 at one k-point, without spin. A cell counts as relaxed if no force is over 0.15 eV/Å. A learned potential proposes how the ions follow a strain or a field, and directions in which it slides are pinned. That can leave one cell's modulus a fifth too high. The moduli are Voigt's averages, an upper bound. Neighbours are counted within 1.32 times the cation's usual distance to its three nearest anions, and their means are over the cations. The mean bond length averages each kind of bond's median. The formation energy is from the elements' crystals and molecules, whose runs had their own cutoff and k-meshes, with no correction. The electrons' responses are plain r²SCAN's. The spectrum is of independent electrons on a finer mesh, with the empty bands raised by HSE06's shift. Tauc's line is fitted where α is 30,000 to 200,000 per cm, and no gap is given where it ends well below the cells' lowest transitions. The index is at 633 nm, from ε∞ in a finite field, with that spectrum's dispersion.", "check_against_measurements": {"summary": "Against measurements on dense films and bulk glasses of oxides and oxynitrides, this method's mean error, and its root-mean-square error in a change, were: density 1% low and 5% (45 cases); Young's modulus 18% low and 21% (29 cases); index 1% high and 3% (34 cases); dielectric constant κ 3% low and 37% (76 cases); Tauc gap 13% low and 23% (31 cases, and 1 with no value). Over amorphous materials of all sorts, they were 1% high and 2% for 50 bond lengths, and 1% high and 13% for 53 coordination numbers. No formation energy or thermal conductivity was compared.", "properties": {"density": {"bar": "met", "least_change_taken_as_resolved": "12%"}, "Young's modulus": {"bar": "missed, with an error in a change of 21% (23% among films), against a bar of 11% and 64% for predicting no change", "least_change_taken_as_resolved": "26%"}, "refractive index": {"bar": "missed, with an error in a change of 4.1% among films, against a bar of 3.5% and 19% for predicting no change", "least_change_taken_as_resolved": "7%"}, "dielectric constant κ": {"bar": "missed, with an error in a change of 37% (45% among films), against a bar of 15% and 90% for predicting no change", "least_change_taken_as_resolved": "57%"}, "Tauc gap": {"bar": "missed, with an error in a change of 23%, against a bar of 9% and 39% for predicting no change", "least_change_taken_as_resolved": "26%"}, "mean bond length": {"bar": "missed, with an error in a change of 2.7% among films, against a bar of 2% and 22% for predicting no change", "least_change_taken_as_resolved": "4%"}, "mean coordination number": {"bar": "missed, with an error in a change of 13% (15% among films), against a bar of 10% and 69% for predicting no change", "least_change_taken_as_resolved": "17%"}}}, "atoms_in_the_cell": {"Hf": 8, "O": 70, "Ta": 20, "Zr": 2}, "density_g_per_cm3": 8.195, "youngs_modulus_gpa": 112.412, "mean_coordination": 6.033, "mean_bond_length_angstrom": 2.027, "formation_energy_ev_per_atom": -3.238, "static_dielectric_constant": 18.157, "refractive_index": 2.134, "tauc_gap_ev": 4.801, "bulk_modulus_gpa": 85.757, "shear_modulus_gpa": 43.859, "electronic_dielectric_constant": 4.385, "hse06_gap_between_levels_at_gamma_ev": 4.8, "failures": [], "structure_from_the_learned_potential": {"cubic_cell_side_angstrom": 10.926, "positions_angstrom": {"Hf": [[2.972, 2.907, 6.162], [0.309, 5.85, 4.879], [3.557, 4.456, 2.876], [2.615, 9.933, 7.083], [1.649, 0.383, 3.726], [1.362, 2.079, 0.675], [6.571, 6.106, 9.799], [8.736, 3.81, 0.272]], "O": [[2.6, 0.759, 1.966], [7.434, 3.785, 6.658], [7.128, 5.577, 4.706], [4.77, 10.189, 6.521], [10.483, 4.272, 3.939], [7.728, 6.825, 2.584], [10.701, 6.678, 2.745], [5.964, 10.737, 8.9], [0.912, 8.689, 7.057], [0.188, 1.689, 2.7], [5.123, 2.332, 8.985], [6.171, 3.582, 3.709], [3.306, 1.042, 7.259], [9.47, 5.824, 6.116], [3.282, 1.674, 10.745], [8.921, 0.329, 1.426], [10.422, 5.965, 8.755], [8.531, 3.689, 2.378], [5.967, 10.512, 3.941], [1.984, 1.995, 4.733], [7.037, 0.88, 6.907], [3.455, 8.005, 6.695], [0.624, 0.153, 0.058], [4.248, 8.403, 3.052], [7.05, 4.938, 0.778], [10.771, 10.302, 4.168], [10.389, 2.56, 0.269], [10.306, 1.173, 8.885], [3.98, 2.473, 3.149], [9.419, 10.656, 6.991], [1.025, 9.361, 2.038], [8.099, 4.619, 9.455], [5.148, 7.334, 8.881], [5.244, 5.609, 6.681], [1.026, 7.19, 0.334], [3.222, 8.695, 0.477], [7.534, 6.322, 7.875], [3.898, 4.36, 4.903], [1.847, 3.578, 10.022], [5.07, 2.551, 6.238], [2.297, 6.281, 8.689], [9.722, 8.319, 1.068], [6.109, 1.156, 1.67], [9.914, 2.147, 5.472], [1.672, 3.845, 1.736], [6.655, 9.617, 1.345], [8.265, 7.268, 10.433], [0.011, 8.68, 9.643], [4.364, 3.547, 0.931], [4.924, 4.98, 9.809], [10.317, 5.306, 0.494], [1.338, 2.586, 7.389], [5.948, 7.339, 0.542], [7.242, 8.773, 7.414], [5.14, 5.748, 2.592], [1.904, 5.613, 3.494], [2.384, 9.835, 9.136], [8.566, 10.249, 9.749], [2.857, 10.04, 4.79], [0.348, 7.943, 4.64], [5.907, 7.952, 5.132], [1.42, 4.963, 6.258], [9.013, 8.457, 5.565], [3.006, 6.058, 1.333], [8.183, 1.395, 3.706], [10.135, 3.541, 7.861], [0.918, 0.163, 6.429], [8.542, 9.266, 2.97], [3.314, 4.081, 7.948], [8.05, 2.062, 10.45]], "Ta": [[10.693, 1.588, 7.13], [7.421, 0.063, 2.645], [5.853, 4.201, 5.528], [10.225, 7.042, 10.275], [7.783, 8.163, 1.299], [7.687, 10.375, 8.045], [4.337, 1.719, 1.533], [3.848, 3.446, 9.771], [8.73, 4.765, 7.563], [4.79, 9.359, 4.771], [4.265, 7.502, 1.457], [6.964, 5.028, 2.737], [1.039, 5.713, 1.666], [5.249, 0.987, 7.599], [9.415, 0.812, 10.597], [10.502, 8.675, 2.929], [1.484, 9.358, 10.681], [10.583, 9.438, 5.962], [3.924, 6.563, 7.766], [9.754, 2.581, 3.626]], "Zr": [[1.168, 4.606, 8.267], [7.555, 7.246, 6.028]]}}, "structure_relaxed_by_dft": {"cubic_cell_side_angstrom": 10.876, "positions_angstrom": {"Hf": [[2.944, 2.872, 6.123], [0.319, 5.831, 4.839], [3.565, 4.434, 2.851], [2.613, 9.881, 7.082], [1.65, 0.338, 3.66], [1.352, 2.08, 0.672], [6.544, 6.112, 9.72], [8.675, 3.781, 0.247]], "O": [[2.61, 0.693, 1.896], [7.413, 3.732, 6.6], [7.128, 5.5, 4.654], [4.761, 10.115, 6.545], [10.474, 4.255, 3.845], [7.678, 6.817, 2.555], [10.634, 6.661, 2.741], [5.95, 10.701, 8.904], [0.946, 8.607, 7.054], [0.21, 1.659, 2.655], [5.116, 2.369, 8.917], [6.026, 3.592, 3.609], [3.296, 1.033, 7.234], [9.436, 5.781, 6.053], [3.266, 1.697, 10.674], [8.878, 0.335, 1.497], [10.35, 5.946, 8.683], [8.475, 3.664, 2.362], [5.905, 10.433, 3.99], [1.949, 1.934, 4.725], [7.036, 0.873, 6.891], [3.477, 7.937, 6.571], [0.589, 0.168, 0.059], [4.194, 8.376, 3.052], [7.025, 4.957, 0.741], [10.724, 10.274, 4.183], [10.336, 2.565, 0.27], [10.185, 1.162, 8.86], [3.878, 2.435, 3.124], [9.38, 10.582, 6.979], [1.012, 9.377, 2.056], [8.028, 4.573, 9.388], [5.124, 7.338, 8.788], [5.263, 5.571, 6.636], [1.014, 7.196, 0.358], [3.207, 8.648, 0.479], [7.517, 6.289, 7.818], [3.868, 4.343, 4.885], [1.834, 3.609, 9.974], [5.044, 2.508, 6.179], [2.274, 6.297, 8.646], [9.677, 8.305, 1.065], [6.111, 1.193, 1.726], [9.923, 2.16, 5.444], [1.687, 3.822, 1.739], [6.587, 9.613, 1.375], [8.232, 7.258, 10.358], [0.024, 8.657, 9.586], [4.378, 3.54, 0.925], [4.878, 5.018, 9.762], [10.276, 5.29, 0.477], [1.359, 2.567, 7.407], [5.93, 7.348, 0.495], [7.233, 8.724, 7.384], [5.112, 5.785, 2.556], [1.921, 5.616, 3.476], [2.394, 9.806, 9.119], [8.525, 10.151, 9.777], [2.82, 9.986, 4.799], [0.381, 7.914, 4.627], [5.891, 7.853, 5.077], [1.41, 4.906, 6.205], [8.982, 8.421, 5.503], [2.986, 6.024, 1.3], [8.127, 1.421, 3.755], [10.096, 3.507, 7.846], [0.924, 0.139, 6.467], [8.481, 9.228, 2.987], [3.309, 4.123, 7.882], [7.986, 2.026, 10.437]], "Ta": [[10.651, 1.583, 7.129], [7.347, 0.061, 2.721], [5.822, 4.156, 5.478], [10.177, 7.021, 10.22], [7.728, 8.158, 1.269], [7.673, 10.316, 8.05], [4.324, 1.703, 1.516], [3.834, 3.458, 9.717], [8.692, 4.729, 7.516], [4.724, 9.243, 4.802], [4.267, 7.458, 1.46], [6.94, 5.007, 2.692], [1.039, 5.69, 1.666], [5.245, 0.971, 7.567], [9.372, 0.777, 10.616], [10.43, 8.65, 2.933], [1.479, 9.316, 10.661], [10.567, 9.382, 5.962], [3.909, 6.503, 7.705], [9.726, 2.556, 3.599]], "Zr": [[1.158, 4.606, 8.221], [7.541, 7.199, 5.973]]}}, "run_times": ["melt and quench on the learned potential PET-MAD-S 1.6 (with VASP's single points, to correct its pressure), 6 runs (97 to 100 atoms): 6,221 to 8,912 s each on 4 vCPUs (AMD EPYC).", "r²SCAN+rVV10 relaxation in VASP, 6 runs (97 to 100 atoms): 401 to 3,791 s each on 16 vCPUs (AMD EPYC, Intel Xeon).", "r²SCAN response to a field in VASP, 4 runs (97 to 100 atoms): 1,507 to 2,448 s each on 16 vCPUs (AMD EPYC, Intel Xeon).", "r²SCAN+rVV10 force constants in VASP, 4 runs (97 to 100 atoms): 565 to 822 s each on 16 vCPUs (AMD EPYC, Intel Xeon).", "r²SCAN+rVV10 elastic constants in VASP, 6 runs (97 to 100 atoms): 974 to 1,823 s each on 16 vCPUs (AMD EPYC, Intel Xeon).", "HSE06 levels in VASP, 4 runs (97 to 100 atoms): 230 to 399 s each on 16 vCPUs (AMD EPYC, Intel Xeon).", "r²SCAN optical spectrum in VASP, 4 runs (97 to 100 atoms): 597 to 923 s each on 16 vCPUs (AMD EPYC, Intel Xeon)."]}